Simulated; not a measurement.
{"formula": "RbNaTcF6", "space_group": "P-31c", "property": "band gap", "method": {"name": "HSE06, without phonons or spin–orbit coupling", "program": "dft", "known_error": "In our one test on a magnet of a 4d or 5d metal HSE06's gap was about 2 eV wider than the measured one, and in 44 magnetic insulators of 3d metals it missed by 0.7 eV on average."}, "notes": ["The least direct gap is taken within one spin.", "Excitations within a partly filled d shell can absorb light far below this gap.", "The remaining notes are on the crystal's structure and ground state.", "r²SCAN can choose the wrong magnetic order, or give one to a crystal that really has none."], "caution": "The crystal's structure or ground state is in some doubt; see the notes after the results.", "values": {"band_gap_eV": 4.52, "gap_type": "between opposite spins", "valence_top_at": "M", "conduction_bottom_at": "Γ", "least_direct_gap_eV": 5.91, "least_direct_gap_at": "M"}, "structure": {"cell": {"a": 5.723, "c": 11.708}, "sites": [["Rb", "2b", 0, 0, 0], ["Na", "2c", "1/3", "2/3", 0.25], ["Tc", "2d", "2/3", "1/3", 0.25], ["F", "12i", 0.0462, 0.3934, 0.6562]], "relaxed_in": "r²SCAN", "starting_structure": "a calculated one from the Alexandria database"}, "ground_state": {"method": "r²SCAN", "program": "dft", "energy_above_hull_meV_per_atom": 24, "band_gap_eV": 2.89, "magnetic_order": "ferromagnetic", "kind_of_order_is_decided_in_this_method": false}, "notes_on_the_results": {"notes": ["The valence top is in the majority spin, and the conduction bottom in the other.", "The remaining notes are on the crystal's structure and ground state.", "The magnetic order is undecided, since the lowest states are too close to rank with confidence."]}, "run_times": {"this_property": ["HSE06 single point (18 atoms, 32 k-points, spin-polarised): 23 s on 16 vCPUs (AMD EPYC)."]}}